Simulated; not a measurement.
{"formula": "Ti3Rh2IrGa3", "space_group": "P-62m", "property": "plasma frequency and Fermi velocity", "method": {"name": "r²SCAN", "program": "The DFT code and BoltzTraP2 26.3.1", "known_error": "In our tests on 28 metals, its plasma frequencies missed the measured ones by 13% in the median and were mostly too high, most of all in the magnets Fe and FeSn, at 1.7 and 2.6 times the measured."}, "notes": ["BoltzTraP2 interpolated the bands from 270 irreducible k-points. The sums over the Fermi surface are at 300 K, without spin–orbit coupling. The plasma frequency is Drude's, unscreened. All electrons are taken to have one mean free path λ, which isn't calculated. Correlations that make electrons heavier are left out.", "These are the figures of the magnetic order that is given, and can change much with that order.", "The remaining notes are on the crystal's structure and ground state.", "r²SCAN can give a metal moments that are too large, or that the real one lacks, and can choose the wrong order."], "caution": "The crystal's structure or ground state is in some doubt; see the notes after the results.", "structure": {"cell": {"a": 7.313, "c": 2.901}, "sites": [["Ti", "3f", 0.2996, 0, 0], ["Rh", "2c", "1/3", "2/3", 0], ["Ir", "1b", 0, 0, 0.5], ["Ga", "3g", 0.6328, 0, 0.5]], "relaxed_in": "r²SCAN", "starting_structure": "a calculated one from the Alexandria database"}, "values": {"plasma_frequency_eV": 2.67, "rms_fermi_velocity_1e5_m_per_s": 3.28, "resistivity_times_mean_free_path_1e-16_ohm_m2": 23.4, "lowest_plasma_frequency_eV": 1.81, "highest_plasma_frequency_eV": 3.84, "resistivity_times_mean_free_path_along_best_axis_1e-16_ohm_m2": 11.3, "resistivity_times_mean_free_path_along_worst_axis_1e-16_ohm_m2": 50.3, "spin_polarisation_of_current_percent": 7}, "ground_state": {"method": "r²SCAN", "program": "dft", "energy_above_hull_meV_per_atom": 109, "magnetic_order": "ferrimagnetic", "kind_of_order_is_decided_in_this_method": false}, "notes_on_the_results": {"notes": ["The plasma frequency is 1.81 eV in the ab plane and 3.84 along c, with a root mean square of 2.67.", "The resistivity times λ is 50.3 × 10⁻¹⁶ Ω m² in the ab plane and 11.3 along c, with a harmonic mean of 23.4.", "The mean plasma frequency is 1.95 eV for the majority spin and 1.82 eV for the minority spin, which add in squares. In these sums the two spins have 0.20 and 0.17 states per eV and atom, with root-mean-square velocities of 3.27 and 3.29 × 10⁵ m/s. With one relaxation time, the current's spin polarisation is 7%, in favour of the majority spin.", "The remaining notes are on the crystal's structure and ground state.", "The magnetic order is undecided, since the lowest states are too close to rank with confidence."]}, "run_times": {"this_property": ["r²SCAN single point with band energies, 3 runs (9 atoms, 960 k-points, spin-polarised): from 70 s (bands at 320 k-points) to 90 s (bands at 104 k-points) on 16 vCPUs (Intel Xeon), summing to 4.0 min.", "BoltzTraP2, band interpolation and Boltzmann transport, 2 runs (9 atoms, 12 bands): 4 s (104 irreducible k-points) and 5 s (270 irreducible k-points) on 4 vCPUs (AMD EPYC).", "Together these used 65 vCPU-minutes."]}}